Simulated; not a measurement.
{"formula": "GdScO3", "space_group": "Pnma", "property": "relaxed structure and ground state", "method": {"name": "r²SCAN", "program": "dft", "in_general": "The crystal is relaxed with density functional theory in a plane-wave PAW code, using r²SCAN, a meta-GGA functional, with spin. DFT starts from a learned potential's guess (PET-MAD or PET-OMat) where that lies near the starting structure, and from the starting structure too where the guess goes far. A few collinear magnetic orders are tried wherever a moment survives, and the relaxation keeps the starting symmetry unless such an order lowers it. All this is at 0 K, for perfectly ordered crystals, without zero-point energy, spin–orbit coupling, a Hubbard U or long-range dispersion forces."}, "values": {"volume_Å3_per_atom": 12.51, "density_g_per_cm3": 6.64, "formation_energy_eV_per_atom": -3.801, "cohesive_energy_eV_per_atom": 7.11, "band_gap_eV": 4.62, "least_direct_gap_eV": 4.62, "magnetic_order": "antiferromagnetic", "net_spin_moment_μB_per_formula_unit": 0.0, "largest_atomic_spin_moment_μB": 6.85}, "structure": {"cell": {"a": 5.75, "b": 7.944, "c": 5.479}, "sites": [["Gd", "4c", 0.0609, 0.25, 0.4819], ["Sc", "4a", 0, 0, 0], ["O", "4c", 0.4498, 0.25, 0.6221], ["O", "8d", 0.1953, 0.5638, 0.6929]], "relaxed_in": "r²SCAN", "starting_structure": "a measured one from the Crystallography Open Database", "before_relaxation": {"space_group": "Pnma", "cell": {"a": 5.742, "b": 7.926, "c": 5.482}, "sites": [["Gd", "4c", 0.0594, 0.25, 0.4839], ["Sc", "4a", 0, 0, 0], ["O", "4c", 0.4494, 0.25, 0.6201], ["O", "8d", 0.1956, 0.5623, 0.6927]]}}, "measured": ["Measured at an unlisted temperature: a = 5.742 Å, b = 7.926 Å and c = 5.482 Å (Zhurnal Neorganicheskoi Khimii 32, 2087, 1987; COD 1539552). The relaxed volume is 0.3% larger. In the measured cell, the relaxed fractional coordinates put every atom within 0.02 Å of its measured place."], "notes_on_the_results": {"notes": ["Relaxed GdScO₃: space group Pnma, 20 atoms in the primitive cell, 12.51 Å³ per atom, 6.64 g/cm³", "Neighbours: Gd has 8 O at 2.26 to 2.85 Å [1 more O at 3.37 Å]. Sc has 6 O (2 at 2.09, 2 at 2.11 and 2 at 2.12 Å) [ScO₆ octahedron]. O1 has 2 Sc at 2.12 Å and 2 Gd at 2.26 and 2.36 Å. O2 has 2 Sc at 2.09 and 2.11 Å and 3 Gd (1 at 2.30, 1 at 2.58 and 1 at 2.85 Å). The shortest Gd–Sc distance is 3.21 Å, Gd–Gd 3.84 Å and Sc–Sc 3.97 Å.", "Formation energy: −3.801 eV per atom, from ferromagnetic hcp Gd (space group P6_3/mmc), hcp Sc (space group P6_3/mmc, ferromagnetic in r²SCAN, unlike the real metal; the moments lower it by about 40 meV per atom) and O₂ molecules.", "Magnetism: antiferromagnetic, with no net moment. Spins are opposed in all of the Gd–Gd pairs at 3.84 Å and in all at 4.04 Å. The spins form alternating (110) layers, 2.3 Å apart. The pairs that O bridges at over 140° are Gd–O–Gd at 5.29 Å (154°), all parallel. The moments within atomic spheres, whose radii are about 0.4 of each atom's shortest bond and so grow with it, are Gd ±6.85 μB.", "This is the lowest state found from 14 collinear starts. On the structure relaxed from parallel spins, rougher runs with fewer k-points give the states these energies in meV per Gd, by the share of Gd–Gd pairs that are opposed: this order (all at 3.84 Å, all at 4.04 Å, all at 4.11 Å and none at 5.29 Å), −1.6; all at 3.84 Å, half at 4.04 Å, all at 4.11 Å and half at 5.29 Å, −1.3; all at 3.84 Å, none at 4.04 Å, all at 4.11 Å and all at 5.29 Å, −1.1; half at 3.84 Å, all at 4.04 Å, half at 4.11 Å and half at 5.29 Å, −1.0; parallel, 0. With the full k-points, and relaxed only where that promised a gain, this state lies 1.6 meV per Gd below parallel spins. This order promised next to none, so its structure is the one to which the parallel start relaxed. The list leaves out further states, from −0.9 up.", "Band gap (r²SCAN): 4.62 eV, direct, at Γ."]}, "run_times": {"this_calculation": ["r²SCAN single point, 8 runs (20 atoms, spin-polarised): from 9 s to 31 s (both of those: 24 k-points, light settings) on 4 vCPUs, summing to 2.4 min.", "r²SCAN single point, 12 runs (spin-polarised): from 9 s (40 atoms, 12 k-points, light settings) to 81 s (20 atoms, 150 k-points) on 16 vCPUs, summing to 4.2 min.", "r²SCAN relaxation (20 atoms, 36 k-points, spin-polarised, 6 steps): 14 s on 16 vCPUs (Intel Xeon).", "r²SCAN single point with band energies, 2 runs (20 atoms, 150 k-points, spin-polarised): 21 s (bands at 4 k-points) and 75 s (bands at 70 k-points) on 16 vCPUs.", "Together these used 1.8 vCPU-hours."]}}